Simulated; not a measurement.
{"material": "amorphous Ti₀.₆La₀.₄O₁.₈ on 4H-SiC", "family": "amorphous insulators on GaN and silicon carbide", "design": {"channel": "4H-SiC", "host": "Ti", "guest": "La", "share": 0.4, "nitrogen": 0}, "what": "one cell of amorphous Ti₀.₆La₀.₄O₁.₈", "formula": "La14Ti21O63", "method": "Quenched from the melt with the learned potential PET-MAD, which also gave the vibrations, and relaxed with its cell in r²SCAN (our DFT code). The gap with vibrations is from one snapshot, so its difference from the gap at rest is noisy. A gap is at Γ. It passes over one filled level for every 20 anions, and up to as many empty ones that are spread over fewer than ten atoms. The optical permittivity is from r²SCAN in VASP.", "check_against_measurements": {"summary": "Barriers for holes were compared with 18 photoemission values from three groups, mostly of simple oxides on GaN. A change of insulator within one group's values was 0.63 eV off, against 1.03 eV for predicting no change, but among the metal oxides alone it was hardly better than predicting no change. Barriers for electrons failed the same check (1.6 eV off, no better than no change), and oxynitrides, the interface's own dipole and the other properties are unchecked.", "properties": {"barrier for holes": {"bar": "missed, with an error in a change of 0.63 eV, where 0.5 was allowed and predicting no change gives 1.03", "least_change_taken_as_resolved": "0.65 eV"}}, "failed": {"barrier for electrons": "an error in a change of 1.63 eV, against a bar of 0.50 and 1.60 for predicting no change"}}, "known_limit": "Against 12 measured cases on GaN and SiC, ten of this method's conduction edges were within about 0.8 eV, as often high as low. MgO's was about 3 eV too low, and that of an oxide of Al and Ti 1.5 eV too high. So a change in the barrier for electrons between insulators was no better than predicting none.", "caveats": ["By our own rule, a cell is partly crystallised if its cations' strongest Bragg peak is over half a perfect crystal's. Glassy ones have 0.15 to 0.4 of it, and some lie between.", "The hybrid's gaps of these glasses can miss those of real films by about 2 eV either way. Silica's is 9.9 eV against a measured 8.9 (Afanas'ev and Stesmans, 2000), and MgO's barriers on GaN are 2.3 eV for holes and 0.1 for electrons, against a measured 1.2 and 2.8 (Supardan and colleagues, 2019)."], "quench_ps": 14.1, "partly_crystallised": false, "density_g_cm3": 4.565, "optical_permittivity_zz": 4.376, "gap_ev": {"r2scan": 3.605, "hse06": 4.809, "dielectric_dependent_pbe0": 5.369, "dielectric_dependent_pbe0_with_vibrations": 5.231}, "cations": {"La": {"anions_around": 7.643, "median_bond_angstrom": 2.524}, "Ti": {"anions_around": 4.857, "median_bond_angstrom": 1.882}}, "largest_force_left_ev_angstrom": 0.037, "structure_from_learned_potential": {"lattice_angstrom": [[11.331, 0.0, 0.0], [0.0, 11.331, 0.0], [0.0, 0.0, 11.331]], "sites_fractional": [["La", 0.3003, 0.4653, 0.3112], ["La", 0.612, 0.215, 0.0912], ["La", 0.117, 0.0935, 0.3387], ["Ti", 0.8739, 0.0527, 0.046], ["Ti", 0.2668, 0.4098, 0.8826], ["O", 0.8122, 0.795, 0.383], ["O", 0.0255, 0.9393, 0.702], ["La", 0.8849, 0.6229, 0.5427], ["O", 0.9271, 0.0231, 0.3465], ["O", 0.0914, 0.4502, 0.3835], ["O", 0.1112, 0.4946, 0.9129], ["O", 0.2704, 0.9359, 0.8327], ["O", 0.7104, 0.2803, 0.2675], ["La", 0.4439, 0.9764, 0.4895], ["O", 0.5675, 0.7276, 0.7729], ["O", 0.9665, 0.6754, 0.0037], ["O", 0.2688, 0.3792, 0.5248], ["O", 0.5246, 0.7666, 0.5456], ["Ti", 0.5784, 0.9943, 0.8429], ["O", 0.966, 0.6512, 0.7505], ["Ti", 0.3582, 0.183, 0.2248], ["O", 0.7189, 0.9384, 0.8012], ["La", 0.9467, 0.8218, 0.2333], ["O", 0.8572, 0.5095, 0.3494], ["Ti", 0.0105, 0.1227, 0.7662], ["O", 0.5757, 0.8082, 0.2869], ["Ti", 0.1084, 0.5954, 0.7732], ["Ti", 0.6138, 0.5034, 0.5739], ["O", 0.1728, 0.1241, 0.7271], ["O", 0.9561, 0.2726, 0.2706], ["O", 0.2943, 0.561, 0.8092], ["O", 0.0331, 0.6323, 0.2252], ["O", 0.4479, 0.3088, 0.2589], ["O", 0.6814, 0.6164, 0.4634], ["O", 0.2586, 0.6538, 0.433], ["Ti", 0.1054, 0.5921, 0.0662], ["Ti", 0.4889, 0.5043, 0.0641], ["O", 0.1883, 0.7447, 0.7361], ["O", 0.8052, 0.2105, 0.9871], ["O", 0.7374, 0.5664, 0.6862], ["Ti", 0.6531, 0.7805, 0.4182], ["O", 0.6197, 0.4222, 0.0907], ["O", 0.0265, 0.7688, 0.4942], ["O", 0.6934, 0.3778, 0.5191], ["Ti", 0.1712, 0.7887, 0.4392], ["La", 0.6479, 0.4692, 0.3013], ["Ti", 0.2638, 0.2336, 0.6197], ["Ti", 0.181, 0.9057, 0.7025], ["O", 0.7827, 0.7929, 0.637], ["O", 0.8348, 0.893, 0.0526], ["La", 0.0531, 0.2857, 0.0676], ["O", 0.3132, 0.3208, 0.7537], ["O", 0.2068, 0.2662, 0.9474], ["O", 0.5304, 0.5046, 0.7191], ["O", 0.1387, 0.8752, 0.3085], ["O", 0.6546, 0.9335, 0.5014], ["Ti", 0.6492, 0.5867, 0.8136], ["Ti", 0.8324, 0.5791, 0.0225], ["O", 0.4139, 0.126, 0.0876], ["O", 0.925, 0.4577, 0.0994], ["O", 0.7464, 0.6879, 0.9187], ["O", 0.949, 0.0395, 0.8926], ["O", 0.7873, 0.1672, 0.462], ["O", 0.7674, 0.4654, 0.9034], ["La", 0.8597, 0.9661, 0.5295], ["Ti", 0.6236, 0.8306, 0.6617], ["Ti", 0.977, 0.4796, 0.2614], ["O", 0.7428, 0.2772, 0.732], ["O", 0.7573, 0.6357, 0.1492], ["O", 0.9312, 0.3819, 0.5687], ["O", 0.1565, 0.4593, 0.1491], ["O", 0.2249, 0.6852, 0.0355], ["O", 0.4859, 0.4937, 0.4736], ["O", 0.5081, 0.9555, 0.7025], ["O", 0.3796, 0.1423, 0.589], ["O", 0.5238, 0.6322, 0.9759], ["O", 0.4568, 0.5561, 0.2091], ["Ti", 0.8101, 0.2751, 0.5809], ["La", 0.3447, 0.5614, 0.6066], ["La", 0.3383, 0.1277, 0.8898], ["Ti", 0.8203, 0.3143, 0.8628], ["O", 0.9755, 0.2752, 0.8353], ["O", 0.51, 0.9024, 0.9581], ["O", 0.0065, 0.0741, 0.1231], ["O", 0.1196, 0.2214, 0.5195], ["O", 0.5535, 0.1434, 0.8895], ["O", 0.2068, 0.2334, 0.2176], ["La", 0.6368, 0.7941, 0.0864], ["La", 0.3617, 0.7515, 0.8909], ["O", 0.7622, 0.0823, 0.172], ["La", 0.8906, 0.825, 0.8443], ["O", 0.3389, 0.0699, 0.338], ["Ti", 0.0915, 0.3837, 0.5242], ["Ti", 0.8281, 0.1766, 0.2987], ["O", 0.3874, 0.4054, 0.9859], ["O", 0.1216, 0.5097, 0.639], ["O", 0.244, 0.9008, 0.5474], ["O", 0.91, 0.1394, 0.6477]]}, "structure_after_r2scan": {"lattice_angstrom": [[11.126, -0.291, -0.419], [-0.291, 11.142, 0.157], [-0.419, 0.157, 11.638]], "sites_fractional": [["La", 0.314, 0.4649, 0.3178], ["La", 0.6314, 0.2504, 0.0569], ["La", 0.1264, 0.1023, 0.3396], ["Ti", 0.8789, 0.0421, 0.0351], ["Ti", 0.2731, 0.4127, 0.8934], ["O", 0.7801, 0.8047, 0.3826], ["O", 0.0201, 0.9276, 0.7047], ["La", 0.8878, 0.613, 0.5537], ["O", 0.9299, 0.015, 0.3444], ["O", 0.1052, 0.4414, 0.377], ["O", 0.1143, 0.4946, 0.9119], ["O", 0.2643, 0.9357, 0.8403], ["O", 0.724, 0.2769, 0.2409], ["La", 0.4449, 0.9912, 0.5039], ["O", 0.5554, 0.6912, 0.7686], ["O", 0.9547, 0.6677, 0.0038], ["O", 0.2641, 0.3946, 0.5612], ["O", 0.5072, 0.7539, 0.5512], ["Ti", 0.5779, 0.005, 0.8333], ["O", 0.9777, 0.661, 0.7554], ["Ti", 0.3814, 0.1957, 0.2294], ["O", 0.7103, 0.9293, 0.7953], ["La", 0.9369, 0.8181, 0.2516], ["O", 0.8806, 0.5395, 0.3511], ["Ti", 0.0086, 0.1132, 0.7636], ["O", 0.5432, 0.8265, 0.3075], ["Ti", 0.1181, 0.5946, 0.7658], ["Ti", 0.6045, 0.4731, 0.5607], ["O", 0.1714, 0.1209, 0.7314], ["O", 0.9673, 0.2489, 0.2673], ["O", 0.2952, 0.5606, 0.8047], ["O", 0.0518, 0.6523, 0.2162], ["O", 0.4693, 0.3233, 0.2788], ["O", 0.6733, 0.6031, 0.4694], ["O", 0.2546, 0.6684, 0.4411], ["Ti", 0.1055, 0.6049, 0.0506], ["Ti", 0.5035, 0.5458, 0.0803], ["O", 0.2045, 0.7468, 0.7126], ["O", 0.7989, 0.182, 0.9609], ["O", 0.7481, 0.5192, 0.68], ["Ti", 0.6274, 0.7758, 0.4311], ["O", 0.6483, 0.474, 0.0889], ["O", 0.0115, 0.7743, 0.4758], ["O", 0.6777, 0.3532, 0.4951], ["Ti", 0.1681, 0.8002, 0.4451], ["La", 0.6691, 0.4606, 0.3038], ["Ti", 0.2682, 0.2399, 0.6361], ["Ti", 0.18, 0.9117, 0.702], ["O", 0.772, 0.7718, 0.6499], ["O", 0.8353, 0.8841, 0.0492], ["La", 0.0548, 0.2967, 0.0741], ["O", 0.3174, 0.3121, 0.7816], ["O", 0.2128, 0.2721, 0.9682], ["O", 0.529, 0.4711, 0.7016], ["O", 0.1438, 0.8856, 0.3139], ["O", 0.6462, 0.925, 0.5236], ["Ti", 0.6588, 0.5354, 0.7963], ["Ti", 0.8076, 0.5846, 0.0484], ["O", 0.441, 0.1507, 0.0944], ["O", 0.9064, 0.4597, 0.1188], ["O", 0.7379, 0.641, 0.9093], ["O", 0.9536, 0.0266, 0.8897], ["O", 0.7809, 0.1483, 0.4397], ["O", 0.7223, 0.4026, 0.8871], ["La", 0.8606, 0.9511, 0.5258], ["Ti", 0.6175, 0.8133, 0.677], ["Ti", 0.9944, 0.5054, 0.2598], ["O", 0.7289, 0.2362, 0.6981], ["O", 0.7646, 0.6781, 0.1579], ["O", 0.9245, 0.3681, 0.5453], ["O", 0.1537, 0.4752, 0.1498], ["O", 0.2213, 0.7023, 0.0091], ["O", 0.4663, 0.4886, 0.4731], ["O", 0.4862, 0.9301, 0.7157], ["O", 0.3851, 0.1589, 0.597], ["O", 0.5133, 0.698, 0.0296], ["O", 0.4794, 0.5595, 0.2271], ["Ti", 0.8044, 0.2525, 0.5575], ["La", 0.3601, 0.5938, 0.6117], ["La", 0.3362, 0.1265, 0.9083], ["Ti", 0.8049, 0.2801, 0.8308], ["O", 0.968, 0.2655, 0.8212], ["O", 0.52, 0.9299, 0.9587], ["O", 0.0129, 0.0766, 0.1197], ["O", 0.1255, 0.2209, 0.5212], ["O", 0.5454, 0.1573, 0.8693], ["O", 0.2288, 0.2506, 0.2236], ["La", 0.6305, 0.8516, 0.1294], ["La", 0.3775, 0.763, 0.8812], ["O", 0.757, 0.0671, 0.1542], ["La", 0.8843, 0.8107, 0.8501], ["O", 0.3568, 0.0787, 0.3387], ["Ti", 0.093, 0.383, 0.5202], ["Ti", 0.8311, 0.1577, 0.2839], ["O", 0.4029, 0.4388, 0.9966], ["O", 0.0961, 0.5182, 0.6305], ["O", 0.2343, 0.9241, 0.5476], ["O", 0.9097, 0.1273, 0.6358]]}, "run_times": ["r²SCAN and HSE06 on the channel's crystal in our DFT code (8 atoms): 8 s on 16 vCPUs (Intel Xeon).", "melt, quench and vibrations of the glass with PET-MAD, 6 runs (98 atoms): 758 to 932 s each on 4 vCPUs (Intel Xeon).", "r²SCAN relaxation of the glass in our DFT code, 6 runs (98 atoms): 260 to 879 s each on 16 vCPUs (AMD EPYC, Intel Xeon).", "levels of the glass in our DFT code, once with HSE06 and twice with dielectric-dependent PBE0, 6 runs (98 atoms): 252 to 942 s each on 16 vCPUs (AMD EPYC, Intel Xeon).", "melt and quench of the insulator on the channel with PET-MAD, 10 runs (278 atoms): 784 to 2,990 s each on 16 vCPUs (AMD EPYC, Intel Xeon).", "r²SCAN relaxation of the stack in our DFT code, 10 runs (374 atoms): 285 to 459 s each on 16 vCPUs (Intel Xeon)."]}